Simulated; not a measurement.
{"formula": "Eu2W3O12", "space_group": "C2/c", "property": "the electronic and static permittivities, Born charges and optical vibrations at Γ", "method": {"name": "the dielectric response, starting from the crystal as relaxed in HSEsol", "program": "our DFT code", "run_in": "HSEsol", "as_run": ["Our DFT code calculated the response to a field and the vibrations at Γ by perturbation theory in HSEsol, for the relaxed crystal, in its magnetic order. The force constants come from a coarser k-mesh than usual, on which soft polar vibrations come out too soft."], "by_quantity": ["birefringence: HSEsol, of the electrons alone, at long wavelengths; in size", "refractive index: HSEsol, of the electrons alone, at long wavelengths"], "in_general": "Perturbation theory gives the electronic permittivity and, except in most magnets, the Born charges. Where it can't take the ground state's functional, another stands in. Harmonic vibrations give the ions' part. Against measurements, r²SCAN's electronic permittivity was typically 5% off (HSE06's 2%), at worst 31% high or 66% low, and the top frequency 3%. Across 120 crystals, r²SCAN's static permittivity was typically 4% off below 20, and 21% above. Our DFT code gives the electrons' response and force constants. A repeat uses VASP. Our own scripts take slopes where runs give only forces or Berry phases, impose symmetry and sum rules, find the modes, and apply Gonze and Lee's formulas."}, "caution": "Some of these results are doubtful; see the notes after them.", "structure": {"cell": {"a": 7.639, "b": 11.298, "c": 11.364, "beta": 109.12}, "sites": [["Eu", "8f", 0.1642, 0.123, 0.0925], ["W", "4e", 0, 0.866, 0.25], ["W", "8f", 0.1452, 0.3932, 0.552], ["O", "8f", 0.0562, 0.2829, 0.4427], ["O", "8f", 0.061, 0.4639, 0.9235], ["O", "8f", 0.1273, 0.2108, 0.8908], ["O", "8f", 0.1368, 0.0468, 0.4568], ["O", "8f", 0.1652, 0.0434, 0.7196], ["O", "8f", 0.2204, 0.3205, 0.6984]], "relaxed_in": "HSEsol", "starting_structure": "a measured one from the Crystallography Open Database"}, "values": {"electronic_permittivity": 3.81, "static_permittivity": 10.9, "refractive_index": 1.953, "birefringence": 0.04, "lowest_optical_vibration_at_Γ_in_cm⁻¹": 37, "highest_vibration_at_Γ_without_the_longitudinal_shift_in_cm⁻¹": 988, "highest_vibration_at_Γ_with_the_longitudinal_shift_in_cm⁻¹": 1007}, "notes_on_the_results": {"notes": ["Our DFT code calculated the response to a field and the vibrations at Γ by perturbation theory in HSEsol, for the relaxed crystal, in its magnetic order. The force constants come from a coarser k-mesh than usual, on which soft polar vibrations come out too soft.", "Electronic permittivity ε∞, with the ions held: 3.81 along b, and from 3.73 to 3.89 in the plane of a and c, with a mean of 3.81. Well below the gap and above the vibrations, the mean gives a refractive index of 1.953, and the birefringence is 0.040.", "Born charges in e, as means over directions, with their range over an element's sites: Eu +4.58, W +4.94 to +5.30, O −2.34 to −1.76.", "Static permittivity, with the ions free and the cell held: 9.94 along b, and from 10.8 to 11.8 in the plane of a and c, with a mean of 10.9. Of the 7.05 that the ions add to the mean, 1.30 comes from the vibration at 163 cm⁻¹ (kinetic energy 48% Eu, 31% O and 21% W), 1.21 from that at 155 cm⁻¹ (61% Eu, 20% W and 19% O) and 0.57 from that at 663 cm⁻¹ (87% O and 13% W). The lowest vibration that adds 0.1 or more is at 99 cm⁻¹ (65% W and 28% O), and adds 0.12. The polar vibrations' mean frequency, weighted by what each adds and taken over inverse squares, is 189 cm⁻¹. That leaves out those under 83 cm⁻¹, which together add only 0.05.", "Optical vibrations at Γ, without the longitudinal shift, run from 37 to 988 cm⁻¹, and number 99. The lowest one's kinetic energy is 53% W, 29% Eu and 18% O, and the highest one's 99% O. With the field that a long polar wave brings, the highest frequency in any direction is 1007 cm⁻¹."]}, "run_times": {"this_calculation": ["Our DFT code, HSEsol DFPT Γ-point phonons with their ground state (34 atoms, 12 k-points, spin-polarised): 4.8 h on 32 vCPUs (AMD EPYC).", "Our DFT code, HSEsol single point (34 atoms, 18 k-points, spin-polarised): 18 min on 16 vCPUs (AMD EPYC).", "Our DFT code, HSEsol DFPT permittivity and Born charges with their ground state (34 atoms, 18 k-points, spin-polarised): 90 min on 32 vCPUs (AMD EPYC).", "Together these used 207 vCPU-hours."]}}